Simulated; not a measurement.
{"material": "ZrO2 with Mn on 6.25% of the cation sites and compensating vacancies on 3.12% of the O sites, stress-free", "series": ["ZrO2 with 2 X on cation sites and 2 anion vacancies, in a cell of 32 formula units, stress-free: the element X changes", "Fluorite oxides with 2 Mn on cation sites and 2 anion vacancies, in a cell of 32 formula units, stress-free: the host changes", "ZrO2 with n Mn on cation sites and n anion vacancies, in a cell of 32 formula units, stress-free: the number n changes"], "method": "Plane-wave PAW DFT in our DFT code, with static nuclei, in a neutral periodic cell of 32 formula units, Zr30Mn2O62. Structures were searched with the learned potential PET-MAD, which also proposed the steps, and relaxed on r²SCAN+rVV10's forces at the k-point (¼, ¼, ¼). Values in r²SCAN, PBEsol and LDA are each relaxed again in that functional, on its own lattice, and HSE06's are single points on the r²SCAN+rVV10 structures. Energies, gaps and charges are taken on four k-points that include Γ, after a search for lower electronic states, which also tries spin in the main method, and in the others if the gap is narrow. A gap is between the last filled and the first empty level there, a defect's included. The smooth cutoff is centred at 570 eV, or 510 eV in HSE06. The cell's edges are free and its angles held, but for the monoclinic phase's own. The polar phase's long axis is a, its polar and spacer layers alternate along b, and its polar axis is c. Space groups are those of the pure oxides. Each phase was tested for a plateau by relaxing its atoms further, towards 0.001 eV/Å, and then its cell if they moved, and any fall of over 0.5 meV per formula unit was kept. The cations are in one fixed quasi-random arrangement. The moments of Mn start high and parallel, and there is no Hubbard U. The search for lower states seldom changes that order, though opposed moments can lie lower, and by unlike amounts in different structures. Coordinations are Hoppe's effective ones, with their weighted bond lengths. PET-MAD tried each compensating vacancy or guest anion on each site in turn, separately in each stress-free phase. With several such vacancies that reaches only a few of their arrangements, so a phase's lowest one may lie several to tens of meV per formula unit under the one that is given. The search for the tetragonal phase leans against forms in which Hf and Zr lose their eighth bond, and of two searches for a sevenfold phase, one that keeps it whole is preferred to one that half collapses. Two cells' levels are lined up by the mean electrostatic potential at their O atoms. There is no vibrational, surface or interface energy.", "known_errors": ["The checks against measurements give mean differences, for r²SCAN+rVV10 unless another method is named. Our marks were set beforehand. A value's is in brackets, and changes between compositions or stresses have to be within 50% of their size, with 80% going the right way.", "The polar phase's lattice constants, against measured ones of HfO2 with Ce, Y or Zr and of ZrO2: 0.6% off on 16 values (mark 1%). This met our marks.", "The HSE06 gap, against a film of Hf0.5Zr0.5O2: 6% too high on 1 value (mark 10%). This met our marks.", "The tetragonal phase's energy over the monoclinic's at 0 K, against the heats of that change in hot HfO2 and ZrO2: 28% too high on 2 values (mark 30%); the change is 98% off. This missed our marks.", "Whether the dopants with which one lab found a high remanent polarisation (Y, La, Sr, Ba, Nd, Sm and Er) favour polar over monoclinic HfO2, at 6.25%, more than those with a low one (Al, Ga, In, Mg, Co and Ni): 42 of 42 pairs go the right way. This met our marks. The order within either group wasn't tested.", "Which way HfO2's phases move with more Y, Sr, Ba, Mg or Ce, against experiment: 5 of 6 go the right way. This met our marks. The wrong one is Mg's.", "Other dopants weren't checked, nor the effects of vacancies or strain.", "VASP's r²SCAN+rVV10 differs by 6% on 23 energies (of 36 meV per formula unit on average).", "In undoped crystals, on 33 energies (of 47 meV per formula unit on average), the differences from the RPA are 6% for r²SCAN+rVV10, 33% for r²SCAN, 13% for PBEsol, 35% for LDA and 50% for HSE06.", "A doped cell's stress-free phases are searched twice, the second time harder. So a lower form may remain.", "Another quasi-random arrangement of the dopants changed 84 energies between phases by 24% on average, and 28 meV per formula unit at most."], "energy_over_the_polar_phase_meV_per_formula_unit": {"monoclinic (P2₁/c)": {"r²SCAN+rVV10": -34.8, "r²SCAN": -49.7, "PBEsol": -50.9, "LDA": -38.8, "HSE06": -62.8, "methods_agree_on_the_sign": "yes"}, "antipolar orthorhombic (Pbca)": {"r²SCAN+rVV10": -11.5, "r²SCAN": -7.8, "PBEsol": -8.3, "LDA": -10.0, "HSE06": -6.0, "methods_agree_on_the_sign": "yes"}, "tetragonal (P4₂/nmc)": {"r²SCAN+rVV10": -9.9, "r²SCAN": -3.9, "PBEsol": -8.4, "LDA": -26.2, "HSE06": -4.2, "methods_agree_on_the_sign": "yes"}}, "lowest_of_these": {"r²SCAN+rVV10": "monoclinic", "r²SCAN": "monoclinic", "PBEsol": "monoclinic", "LDA": "monoclinic", "HSE06": "monoclinic"}, "r²SCAN+rVV10_over_the_polar_phase_in_two_other_quasi_random_arrangements_searched_once_meV_per_formula_unit": [{"monoclinic": -24.5, "antipolar": -11.8, "tetragonal": -8.6}, {"monoclinic": -25.8, "antipolar": -3.0, "tetragonal": -6.8}], "changes": {"from": "ZrO2, stress-free", "the monoclinic (P2₁/c) phase's energy over the polar phase's, in meV per formula unit": {"r²SCAN+rVV10": -0.6, "r²SCAN": 0.7, "PBEsol": 1.8, "LDA": 0.7, "HSE06": -0.1, "methods_agree_on_the_sign": "too close to tell"}, "the antipolar orthorhombic (Pbca) phase's energy over the polar phase's, in meV per formula unit": {"r²SCAN+rVV10": 2.3, "r²SCAN": 2.2, "PBEsol": 2.9, "LDA": 3.2, "HSE06": 1.4, "methods_agree_on_the_sign": "too close to tell"}, "the tetragonal (P4₂/nmc) phase's energy over the polar phase's, in meV per formula unit": {"r²SCAN+rVV10": -36.7, "r²SCAN": -34.3, "PBEsol": -34.4, "LDA": -36.3, "HSE06": -35.9, "methods_agree_on_the_sign": "yes"}, "the polar phase's gap, in eV": {"r²SCAN+rVV10": -2.39, "r²SCAN": -2.32, "PBEsol": -2.53, "LDA": -2.88, "HSE06": -2.02, "methods_agree_on_the_sign": "yes"}, "the polar phase's last filled and first empty levels, in eV": {"HSE06": [1.51, -0.51]}}, "phases": {"polar orthorhombic (Pca2₁)": {"search": "PET-MAD relaxed 219 starts, of which 200 kept this phase, and r²SCAN+rVV10 refined 18.", "r²SCAN+rVV10": {"a_b_c_A": [5.259, 5.054, 5.109], "volume_per_cation_site_A3": 33.95, "by_element": {"Mn": {"coordination": 5.5, "bond_A": 2.165, "bader_charge_e": 1.5}, "Zr": {"coordination": 6.6, "bond_A": 2.139, "bader_charge_e": 2.68}, "O": {"coordination": 3.4, "bond_A": 2.139, "bader_charge_e": -1.35}}, "mean_anion_shifts_from_fluorite_A": {"tetragonal_along_a": 0.339, "polar_along_c": 0.266, "antipolar_along_c": 0.268}, "moment_muB": 10.0, "rms_shift_from_the_pure_phase_A": 0.11}, "r²SCAN": {"a_b_c_A": [5.275, 5.067, 5.123]}, "PBEsol": {"a_b_c_A": [5.245, 5.044, 5.096]}, "LDA": {"a_b_c_A": [5.199, 5.009, 5.055]}, "gap_eV": {"r²SCAN+rVV10": 2.01, "r²SCAN": 2.08, "PBEsol": 1.34, "LDA": 1.02, "HSE06": 3.5}, "lowest_sites_found": [{"what": "anion vacancy", "bonded_sites": ["Mn", "Zr", "Zr"], "nearest_dopant_A": 2.0, "nearest_vacancy_A": 7.0}, {"what": "anion vacancy", "bonded_sites": ["Mn", "Zr", "Zr"], "nearest_dopant_A": 2.0, "nearest_vacancy_A": 7.0}]}, "monoclinic (P2₁/c)": {"search": "PET-MAD relaxed 171 starts, of which 171 kept this phase, and r²SCAN+rVV10 refined 15.", "r²SCAN+rVV10": {"a_b_c_A": [5.3, 5.14, 5.217], "angles_deg": [90.0, 90.0, 99.4], "volume_per_cation_site_A3": 35.05, "by_element": {"Mn": {"coordination": 5.6, "bond_A": 2.163, "bader_charge_e": 1.51}, "Zr": {"coordination": 6.6, "bond_A": 2.135, "bader_charge_e": 2.68}, "O": {"coordination": 3.4, "bond_A": 2.138, "bader_charge_e": -1.34}}, "moment_muB": 10.0}, "r²SCAN": {"a_b_c_A": [5.328, 5.161, 5.217], "angles_deg": [90.0, 90.0, 99.6]}, "PBEsol": {"a_b_c_A": [5.298, 5.137, 5.198], "angles_deg": [90.0, 90.0, 99.8]}, "LDA": {"a_b_c_A": [5.248, 5.096, 5.164], "angles_deg": [90.0, 90.0, 99.8]}, "gap_eV": {"r²SCAN+rVV10": 2.18, "r²SCAN": 2.29, "PBEsol": 1.45, "LDA": 1.07, "HSE06": 3.74}, "last_filled_and_first_empty_levels'_shifts_from_the_polar_phase_eV": {"HSE06": [-0.07, 0.17]}, "lowest_sites_found": [{"what": "anion vacancy", "bonded_sites": ["Mn", "Zr", "Zr"], "nearest_dopant_A": 2.1, "nearest_vacancy_A": 7.5}, {"what": "anion vacancy", "bonded_sites": ["Mn", "Zr", "Zr"], "nearest_dopant_A": 2.1, "nearest_vacancy_A": 7.5}]}, "antipolar orthorhombic (Pbca)": {"search": "PET-MAD relaxed 171 starts, of which 171 kept this phase, and r²SCAN+rVV10 refined 17.", "r²SCAN+rVV10": {"a_b_c_A": [5.254, 5.024, 5.107], "volume_per_cation_site_A3": 33.7, "by_element": {"Mn": {"coordination": 5.6, "bond_A": 2.178, "bader_charge_e": 1.51}, "Zr": {"coordination": 6.7, "bond_A": 2.142, "bader_charge_e": 2.68}, "O": {"coordination": 3.4, "bond_A": 2.142, "bader_charge_e": -1.35}}, "moment_muB": 10.0}, "r²SCAN": {"a_b_c_A": [5.264, 5.038, 5.121]}, "PBEsol": {"a_b_c_A": [5.24, 5.014, 5.093]}, "LDA": {"a_b_c_A": [5.201, 4.978, 5.051]}, "gap_eV": {"r²SCAN+rVV10": 2.1, "r²SCAN": 2.22, "PBEsol": 1.4, "LDA": 1.03, "HSE06": 3.64}, "last_filled_and_first_empty_levels'_shifts_from_the_polar_phase_eV": {"HSE06": [-0.2, -0.06]}, "lowest_sites_found": [{"what": "anion vacancy", "bonded_sites": ["Mn", "Zr", "Zr"], "nearest_dopant_A": 2.0, "nearest_vacancy_A": 6.5}, {"what": "anion vacancy", "bonded_sites": ["Mn", "Zr", "Zr"], "nearest_dopant_A": 2.0, "nearest_vacancy_A": 6.5}]}, "tetragonal (P4₂/nmc)": {"search": "PET-MAD relaxed 171 starts, of which 171 kept this phase, and r²SCAN+rVV10 refined 17.", "r²SCAN+rVV10": {"a_b_c_A": [5.17, 5.086, 5.084], "volume_per_cation_site_A3": 33.42, "by_element": {"Mn": {"coordination": 5.2, "bond_A": 2.142, "bader_charge_e": 1.53}, "Zr": {"coordination": 6.7, "bond_A": 2.153, "bader_charge_e": 2.69}, "O": {"coordination": 3.4, "bond_A": 2.153, "bader_charge_e": -1.35}}, "moment_muB": 10.0, "rms_shift_from_the_pure_phase_A": 0.16, "share_of_Hf_and_Zr_with_eight_bonds_of_those_that_vacancies_allow": 1}, "r²SCAN": {"a_b_c_A": [5.193, 5.099, 5.097]}, "PBEsol": {"a_b_c_A": [5.153, 5.074, 5.072]}, "LDA": {"a_b_c_A": [5.091, 5.033, 5.031]}, "gap_eV": {"r²SCAN+rVV10": 2.42, "r²SCAN": 2.47, "PBEsol": 1.71, "LDA": 1.46, "HSE06": 3.98}, "last_filled_and_first_empty_levels'_shifts_from_the_polar_phase_eV": {"HSE06": [0.0, 0.48]}, "lowest_sites_found": [{"what": "anion vacancy", "bonded_sites": ["Mn", "Zr", "Zr", "Zr"], "nearest_dopant_A": 2.1, "nearest_vacancy_A": 5.7}, {"what": "anion vacancy", "bonded_sites": ["Mn", "Zr", "Zr", "Zr"], "nearest_dopant_A": 2.1, "nearest_vacancy_A": 5.7}]}, "non-polar orthorhombic (Pbcn)": {"search": "PET-MAD relaxed 395 starts, of which 20 kept this phase, and r²SCAN+rVV10 refined 3.", "not_found": "In r²SCAN+rVV10 it relaxed to a structure nearer to the polar phase. It ended 0.11 Å rms from the pure polar phase, with 0 atoms over 0.7 Å from its sites, and 7% of the way to the monoclinic phase. That end lies at +12.6 meV per formula unit from the polar phase."}}, "r²SCAN+rVV10_structure_of_the_polar_phase": {"cell_A": [[10.518, 0.0, 0.0], [0.0, 10.109, 0.0], [0.0, 0.0, 10.219]], "fractional_positions": {"Mn": "0.0269 0.0170 0.0165; 0.2256 0.5212 0.2599", "Zr": "0.0172 0.0094 0.4944; 0.9883 0.2446 0.2456; 0.9835 0.2407 0.7498; 0.0188 0.5124 0.0057; 0.0189 0.5059 0.4956; 0.9856 0.7433 0.2501; 0.9905 0.7341 0.7349; 0.2347 0.0127 0.2522; 0.2279 0.0048 0.7492; 0.2589 0.2352 0.9834; 0.2651 0.2415 0.5016; 0.2335 0.5063 0.7485; 0.2611 0.7439 0.9980; 0.2662 0.7410 0.4968; 0.5148 0.0103 0.0039; 0.5165 0.0051 0.5019; 0.5016 0.2366 0.2619; 0.4857 0.2398 0.7490; 0.5063 0.5079 0.9984; 0.5130 0.5109 0.4974; 0.4788 0.7392 0.2486; 0.4821 0.7420 0.7490; 0.7436 0.0080 0.2459; 0.7370 0.0100 0.7491; 0.7689 0.2411 0.9981; 0.7693 0.2413 0.5000; 0.7337 0.5068 0.2516; 0.7337 0.5085 0.7534; 0.7478 0.7363 0.0086; 0.7645 0.7419 0.5010", "O": "0.1447 0.1557 0.1293; 0.1188 0.1503 0.3758; 0.1327 0.1417 0.6242; 0.1205 0.1512 0.8701; 0.0762 0.4116 0.1770; 0.1838 0.4098 0.4405; 0.0655 0.4101 0.6807; 0.1857 0.4129 0.9321; 0.1219 0.6633 0.1192; 0.1144 0.6510 0.3783; 0.1348 0.6431 0.6230; 0.1119 0.6415 0.8704; 0.0666 0.9191 0.2036; 0.1895 0.9159 0.4355; 0.0646 0.9073 0.6746; 0.1638 0.9019 0.9227; 0.3881 0.1368 0.1258; 0.3718 0.1069 0.3750; 0.3854 0.1051 0.6256; 0.3649 0.0989 0.8751; 0.4303 0.3418 0.4247; 0.3167 0.3370 0.6839; 0.4285 0.3399 0.9295; 0.3799 0.6098 0.1214; 0.3680 0.6086 0.3747; 0.3832 0.6050 0.6244; 0.3618 0.6088 0.8728; 0.3218 0.8536 0.1699; 0.4334 0.8416 0.4266; 0.3165 0.8395 0.6793; 0.4333 0.8444 0.9273; 0.6407 0.1421 0.1278; 0.6235 0.1386 0.3782; 0.6347 0.1449 0.6260; 0.6130 0.1427 0.8783; 0.5519 0.4076 0.1783; 0.6772 0.4034 0.4237; 0.5671 0.4098 0.6802; 0.6824 0.4132 0.9312; 0.6272 0.6391 0.1286; 0.6155 0.6443 0.3758; 0.6347 0.6424 0.6271; 0.6095 0.6432 0.8772; 0.5721 0.9068 0.1759; 0.6858 0.9075 0.4266; 0.5691 0.9072 0.6771; 0.6917 0.9097 0.9296; 0.8879 0.1119 0.1226; 0.8697 0.1065 0.3729; 0.8849 0.1065 0.6217; 0.8622 0.1129 0.8694; 0.8161 0.3422 0.1789; 0.9311 0.3424 0.4252; 0.8154 0.3431 0.6766; 0.9295 0.3523 0.9242; 0.8763 0.6031 0.1251; 0.8634 0.6066 0.3744; 0.8847 0.6024 0.6246; 0.8659 0.6410 0.8774; 0.8242 0.8436 0.1659; 0.9320 0.8393 0.4337; 0.8208 0.8409 0.6846"}}, "run_times": ["one phase's search with PET-MAD, and its r²SCAN+rVV10 relaxations in our DFT code, 20 runs (94 atoms): 748 to 5,584 s each on 8 vCPUs (AMD EPYC).", "tighter r²SCAN+rVV10 relaxations of the phases in our DFT code, 12 runs (94 atoms): 74 to 623 s each on 8 vCPUs (AMD EPYC, Intel Xeon).", "r²SCAN+rVV10 single points in our DFT code, with a search for lower electronic states and Bader charges (94 atoms): 939 s on 16 vCPUs (AMD EPYC).", "the phases, bands and saddle relaxed again in r²SCAN, in our DFT code, with steps from PET-MAD (94 atoms): 2,786 s on 8 vCPUs (AMD EPYC).", "tighter r²SCAN relaxations of the phases in our DFT code (94 atoms): 261 s on 8 vCPUs (AMD EPYC).", "r²SCAN single points in our DFT code, with a search for lower electronic states (94 atoms): 2,084 s on 16 vCPUs (AMD EPYC 9755).", "the phases, bands and saddle relaxed again in PBEsol, in our DFT code, with steps from PET-MAD (94 atoms): 1,658 s on 8 vCPUs (AMD EPYC).", "tighter PBEsol relaxations of the phases in our DFT code (94 atoms): 221 s on 8 vCPUs (AMD EPYC).", "PBEsol single points in our DFT code, with a search for lower electronic states (94 atoms): 334 s on 16 vCPUs (AMD EPYC).", "the phases, bands and saddle relaxed again in LDA, in our DFT code, with steps from PET-MAD (94 atoms): 2,047 s on 8 vCPUs (AMD EPYC).", "tighter LDA relaxations of the phases in our DFT code (94 atoms): 239 s on 8 vCPUs (AMD EPYC).", "LDA single points in our DFT code, with a search for lower electronic states (94 atoms): 737 s on 16 vCPUs (AMD EPYC 9755).", "HSE06 single points in our DFT code, with a search for lower electronic states (94 atoms): 147 s on one H100.", "r²SCAN+rVV10 single points in our DFT code, with a search for lower electronic states, 2 runs (94 atoms): 267 to 329 s each on 16 vCPUs (AMD EPYC)."]}